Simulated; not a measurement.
{"formula": "SrO2", "space_group": "Pnma", "property": "lattice thermal conductivity", "of": {"temperature_K": 300}, "method": {"name": "harmonic phonons by finite displacements in r²SCAN", "program": "Our DFT code for the forces and phonopy 4.13 for the interpolation, with our own scripts for the force constants and sums", "known_error": "In our tests of r²SCAN, 11 of 136 crystals with a measured structure had an imaginary mode, and in 7 crystals whose lowest mode was at 20i to 73i cm⁻¹, VASP's lay within 9 cm⁻¹ of it."}, "notes": ["Wavevectors q are in the reciprocal axes of the conventional cell.", "The remaining notes are on the crystal's structure and ground state.", "The crystal's structure is within 0.1 Å of space group Immm.", "The gap in r²SCAN is typically 20 to 30% too narrow, by our tests."], "caution": "The crystal's structure or ground state is in some doubt; see the notes after the results.", "values": {"conductivity_W_per_m_K": null}, "structure": {"cell": {"a": 8.462, "b": 4.895, "c": 4.402}, "sites": [["Sr", "4c", 0.125, 0.25, 0.2428], ["O", "4c", 0.3706, 0.25, 0.5742], ["O", "4c", 0.3797, 0.25, 0.9137]], "relaxed_in": "r²SCAN", "starting_structure": "a calculated one from the Alexandria database"}, "ground_state": {"method": "r²SCAN", "program": "our DFT code", "energy_above_hull_meV_per_atom": 23, "magnetic_order": "none"}, "notes_on_the_results": {"notes": ["No conductivity was calculated, since the Boltzmann equation needs every phonon to be real.", "There are imaginary modes at 1 of the 9 wavevectors that were calculated. The lowest calculated mode is 27i cm⁻¹ at q = (1/2, 0, 0). It has 68% of its kinetic energy on Sr and 32% on O, and moves the atoms mostly along c. O moves furthest. So the crystal would distort at 0 K, unless zero-point motion prevents it. Heat can make such a structure stable, which harmonic phonons can't show.", "The remaining notes are on the crystal's structure and ground state.", "The crystal's relaxation moved far from the starting structure.", "The crystal lies 23 meV per atom above another structure of this formula, one from OQMD in space group C2/c.", "Another structure of this formula, a measured one (COD 1010114) in space group I4/mmm, lies 13 meV per atom below the crystal."]}, "run_times": {"this_property": ["Our DFT code, r²SCAN single point, 13 runs (12 atoms, 128 k-points): 17 to 24 s each on 4 vCPUs (AMD EPYC), summing to 4.7 min.", "Our DFT code, r²SCAN single point, 56 runs: from 10 s (24 atoms, 64 k-points) to 38 s (48 atoms, 32 k-points) on 16 vCPUs (AMD EPYC), summing to 17 min.", "Our DFT code, r²SCAN DFPT permittivity and Born charges with their ground state (12 atoms, 72 k-points, further k-points of its own for the field's response): 14 s on 16 vCPUs (AMD EPYC).", "phonopy, phonon spectrum and thermal properties from given force constants (12 atoms): 3 s on 4 vCPUs (AMD EPYC).", "phonopy, phonon density of states from given force constants (12 atoms): 2 s on 4 vCPUs (AMD EPYC).", "Together these used 4.9 vCPU-hours."]}}